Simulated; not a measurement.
{"formula": "CoNi2Pd", "space_group": "R3m", "property": "relaxed structure and formation energy", "method": {"name": "r²SCAN", "program": "dft", "known_error": "On magnetic metals in our tests, it missed measured formation enthalpies by 0.08 eV per atom and volumes by 2% on average. Its competing phases and elements may have used any of our builds. Put on one zero, their energies agreed within 0.13 meV per atom in nine of ten, but about one magnetic run in fifty ended in another state."}, "notes": ["A learned potential took the relaxation's first steps, and DFT finished it. No distortion of lower symmetry was looked for, except any that an order of spins or orbitals brings, so the crystal may be unstable against one.", "The hull is built from a list of measured and predicted phases of these elements, in the same method. Most of those were relaxed by a learned potential and then loosely by DFT, which in a few left the potential's cell as it was.", "In our tests the cohesive energies of 22 transition metals missed by 0.4 eV per atom on average, and a compound carries its elements' errors in proportion.", "The states at the Fermi level are averaged over about 0.1 eV.", "A label such as Ni1 counts that element's sites, in the structure's order.", "The formation energy is relative to ferromagnetic fcc Co (lower in r²SCAN than its usual form), ferromagnetic fcc Ni and fcc Pd (ferromagnetic in r²SCAN, unlike the real metal; the moments lower that metal by about 10 meV per Pd atom).", "Our list of phases has no other structure of this formula, so none was compared.", "r²SCAN puts the magnetic metals Cr, Fe and Co too low in energy beside many of their compounds, so one that has been made can seem unstable, most of all where that element is among its competing phases. In our tests, the formation energies of CoSb, Co₂P, Zr₂Co, HfCo₂, FeGe, FeSi and Cr₃Si lay about 0.1 to 0.2 eV per atom above measured ones, but those of Pt's alloys with Cr or Fe (CrPt₃, FePt, FePt₃ and Fe₃Pt) lay about as far below.", "r²SCAN can give a metal moments that are too large, or that the real one lacks, and can choose the wrong order."], "structure": {"cell": {"a": 2.579, "c": 24.707}, "sites": [["Co", "3a", 0, 0, 0], ["Ni", "3a", 0, 0, 0.2553], ["Ni", "3a", 0, 0, 0.4112], ["Pd", "3a", 0, 0, 0.8332]], "relaxed_in": "r²SCAN", "before_relaxation": {"source": "a calculated one from the Alexandria database", "space_group": "R3m", "cell": {"a": 2.612, "c": 24.882}, "sites": [["Co", "3a", 0, 0, 0], ["Ni", "3a", 0, 0, 0.2555], ["Ni", "3a", 0, 0, 0.411], ["Pd", "3a", 0, 0, 0.8333]]}}, "values": {"formation_energy_eV_per_atom": 0.067, "energy_above_hull_meV_per_atom": 87, "cohesive_energy_eV_per_atom": 4.47, "band_gap_eV": 0.0, "states_at_fermi_level_per_eV_per_atom": 1.01, "unenhanced_sommerfeld_coefficient_mJ_per_K2_per_mol_of_atoms": 2.37, "density_g_per_cm3": 9.9, "volume_Å3_per_atom": 11.86, "magnetic_order": "ferromagnetic", "kind_of_order_is_decided_in_this_method": true, "net_moment_μB_per_formula_unit": 3.7, "dimensions_of_bonding": 3, "is_polar": true, "nearest_neighbours_Å": {"Co–Ni": 2.43, "Pd–Pd": 2.58}, "neighbours": {"Co": "6 Ni (3 at 2.43 and 3 at 2.44 Å) and 6 Co at 2.58 Å [anticuboctahedron]", "Ni1": "3 Co at 2.44 Å, 6 Ni at 2.58 Å and 3 Pd at 2.65 Å [anticuboctahedron]", "Ni2": "3 Co at 2.43 Å, 6 Ni at 2.58 Å and 3 Pd at 2.65 Å [cuboctahedron]", "Pd": "6 Pd at 2.58 Å and 6 Ni at 2.65 Å [cuboctahedron]"}, "lowest_mixture_of_other_formulas": [{"formula": "CoNi", "space_group": "Pmma", "share_of_atoms": 0.452, "formation_energy_eV_per_atom": -0.024, "structure_is_from": "our own calculations"}, {"formula": "NiPd3", "space_group": "P4/mmm", "share_of_atoms": 0.333, "formation_energy_eV_per_atom": -0.023, "structure_is_by_analogy": true}, {"formula": "CoNi8", "space_group": "I4/mmm", "share_of_atoms": 0.214, "formation_energy_eV_per_atom": -0.007, "structure_is_from": "Alexandria"}], "energy_above_that_mixture_meV_per_atom": 87}, "run_times": {"relaxation_and_ground_state": ["The learned potential PET-OMat, first guess at the structure, which DFT may not use (4 atoms): 9 s on 4 vCPUs (AMD EPYC).", "r²SCAN single point, 18 runs: from 6 s (4 atoms, 196 k-points, spin-polarised) to 78 s (8 atoms, 392 k-points, spin-polarised, light settings) on 4 vCPUs, summing to 7.2 min.", "r²SCAN single point, 3 runs (spin-polarised): from 33 s (16 atoms, 200 k-points, light settings) to 60 s (8 atoms, 960 k-points) on 16 vCPUs (Intel Xeon), summing to 2.2 min.", "r²SCAN relaxation (4 atoms, 784 k-points, spin-polarised, 5 steps): 40 s on 4 vCPUs (Intel Xeon).", "r²SCAN relaxation, 4 runs (spin-polarised): from 17 s (4 atoms, 5,292 k-points, 6 steps) to 2.3 min (8 atoms, 960 k-points, 5 steps) on 16 vCPUs, summing to 4.2 min.", "r²SCAN single point with band energies (4 atoms, 5,400 k-points, bands at 495 k-points, spin-polarised): 40 s on 16 vCPUs (Intel Xeon).", "Together these used 2.4 vCPU-hours."]}}